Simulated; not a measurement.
{"formula": "RbPdIrO6", "space_group": "P312", "property": "magnetic ground state among collinear orders", "method": {"name": "r²SCAN", "program": "dft", "known_error": "On oxides and halides that come out as metals without a U in our tests, it told rightly whether a magnet has a net moment or is an antiferromagnet in 25 of 44, and gave moments to 32 of 38 that have no magnetic order. Its competing phases and elements may have used any of our builds. Put on one zero, their energies agreed within 0.13 meV per atom in nine of ten, but about one magnetic run in fifty ended in another state."}, "notes": ["The moments are spins alone, and a site's is that within a sphere whose radius is about 0.4 of its atom's shortest bond. That holds only a third to three quarters of a 4d or 5d ion's spin.", "The values with spin–orbit coupling rest on a further run, with no atom moved and the spins started along c. All the others leave it out.", "The polarisation is averaged over about 0.1 eV.", "Without a U, r²SCAN can turn an insulating oxide or halide with moments into a metal.", "The magnetic orders were compared without spin–orbit coupling, which is strong on Ir, and can change which is lowest.", "r²SCAN can give a metal moments that are too large, or that the real one lacks, and can choose the wrong order."], "caution": "Some of these results are doubtful; see the notes after them.", "structure": {"cell": {"a": 5.208, "c": 6.264}, "sites": [["Rb", "1a", 0, 0, 0], ["Pd", "1d", "1/3", "2/3", 0.5], ["Ir", "1f", "2/3", "1/3", 0.5], ["O", "6l", 0.3862, 0.0109, 0.6692]], "relaxed_in": "r²SCAN", "starting_structure": "a calculated one from the Alexandria database"}, "values": {"magnetic_order": "ferromagnetic", "kind_of_order_is_decided_in_this_method": true, "net_moment_μB_per_formula_unit": 2.0, "magnetisation_T": 0.16, "site_moments_μB": {"Ir": 0.67, "O": [0.21, 0.14, 0.09]}, "spin_polarisation_at_fermi_level_percent": 100, "whole_band_gap_of_the_insulating_spin_eV": 0.75, "with_spin_orbit": {"sizes_of_spin_moments_μB": {"Ir": 0.59, "O": {"from": 0.08, "to": 0.19}}, "net_spin_moment_μB_per_formula_unit": 1.78}, "without_it_on_the_same_k_points": {"sizes_of_spin_moments_μB": {"Ir": 0.67, "O": {"from": 0.09, "to": 0.21}}, "net_spin_moment_μB_per_formula_unit": 2.0}, "list_of_orders": [{"order": "parallel spins", "energy_meV_per_magnetic_atom": 0}, {"order": "spins opposed in none of the Ir–Ir pairs at 5.20 Å and all at 6.26 Å", "energy_meV_per_magnetic_atom": 0.6}, {"order": "spins opposed in all of the Ir–Ir pairs at 5.20 Å and all at 6.26 Å", "energy_meV_per_magnetic_atom": 13.2}, {"order": "spins opposed in all of the Ir–Ir pairs at 5.20 Å and none at 6.26 Å", "energy_meV_per_magnetic_atom": 14.4}]}, "ground_state": {"method": "r²SCAN", "program": "dft", "energy_above_hull_meV_per_atom": 77}, "notes_on_the_results": {"notes": ["By their coarse meshes of k-points, the list's energies can be several meV off.", "This is the lowest state found from 20 collinear starts. The list's distances and energies, per Ir, are from rougher runs with fewer k-points, on one structure close to the final one. With the two compared states relaxed and with the full k-points, the best other state (spins opposed in half of the pairs at 5.20 Å and all at 6.26 Å) lies 6.3 meV per Ir higher. The list leaves out further states, from +22 up.", "A distortion to a lower symmetry strains the crystal by up to 0.7% and shifts atoms by up to 0.02 Å, which is averaged out in the structure that is given. Before that averaging, Ir has 6 O (2 at 1.89, 2 at 1.91 and 2 at 1.92 Å).", "It is a half-metal, with its gap in the minority spin."]}}